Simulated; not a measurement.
{"material": "amorphous Ge₃₉Sb₂₃Te₂₈Se₁₀", "family": "selector and phase-change alloys", "design": {"base": "Ge", "second": "Sb", "second_percent": 23, "third": "Se", "third_percent": 10, "fourth": "Te", "fourth_percent": 28}, "nominal_atomic_percent": {"Ge": 39.0, "Sb": 23.0, "Se": 10.0, "Te": 28.0}, "method": "One cell of this glass, which learned potentials quenched from the melt and DFT then relaxed. One cell's values scatter about the glass's. The melts were cooled under a load, which was chosen to bring six trial glasses near their measured densities. So fast a quench leaves more disorder than a real glass has, and the composition may really crystallise or unmix. VASP then calculated the cells in r²SCAN+rVV10 at one k-point, without spin. A cell counts as relaxed if no force is over 0.15 eV/Å. A learned potential proposes how the ions follow a strain or a field, and directions in which it slides are pinned. That can leave one cell's modulus a fifth too high. The moduli are Voigt's averages, an upper bound. Neighbours are counted within 0.4 Å of the sum of their covalent radii but not across four-membered rings, and their means are over the atoms. The mean bond length averages each kind of bond's median. The formation energy is from the elements' crystals and molecules, whose runs had their own cutoff and k-meshes, with no correction. The electrons' responses are plain r²SCAN's. The spectrum is of independent electrons on a finer mesh, with the empty bands raised by HSE06's shift. Tauc's line is fitted where α is 100,000 to 400,000 per cm. The index is at 1550 nm, from that spectrum alone. The index leaves out the defects' absorption, below the Tauc gap or under 0.25 eV in r²SCAN. A nearly gapless cell's index can be a fifth from the others'.", "check_against_measurements": {"summary": "Against measurements on chalcogenide films and glasses, this method's mean error, and its root-mean-square error in a change, were: density 3% low and 4% (32 cases, and 1 with no value); Young's modulus 14% low and 20% (32 cases); index 7% high and 11% (18 cases); dielectric constant κ 4% high and 24% (8 cases, and 2 with no value); Tauc gap 22% low and 29% (27 cases). Over amorphous materials of all sorts, they were 1% high and 2% for 50 bond lengths, and 1% high and 13% for 53 coordination numbers. Between like materials the Tauc gap did no better than predicting no change. There were too few cases to judge dielectric constant κ. No formation energy or thermal conductivity was compared.", "properties": {"density": {"bar": "met", "least_change_taken_as_resolved": "10%"}, "Young's modulus": {"bar": "missed, with an error in a change of 20%, against a bar of 13% and 44% for predicting no change", "least_change_taken_as_resolved": "22%"}, "refractive index": {"bar": "missed, with an error in a change of 11%, against a bar of 3.5% and 22% for predicting no change", "least_change_taken_as_resolved": "13%"}, "mean bond length": {"bar": "missed, with an error in a change of 2.7% among films, against a bar of 2% and 22% for predicting no change", "least_change_taken_as_resolved": "4%"}, "mean coordination number": {"bar": "missed, with an error in a change of 13% (15% among films), against a bar of 10% and 69% for predicting no change", "least_change_taken_as_resolved": "17%"}}, "failed": {"Tauc gap, between like materials": "an error in a change of 29%, against a bar of 9% and 24% for predicting no change"}}, "atoms_in_the_cell": {"Ge": 40, "Sb": 24, "Se": 10, "Te": 29}, "density_g_per_cm3": 5.492, "youngs_modulus_gpa": 29.196, "mean_coordination": 3.049, "mean_bond_length_angstrom": 2.682, "formation_energy_ev_per_atom": 0.054, "static_dielectric_constant": 32.922, "refractive_index": 4.932, "tauc_gap_ev": 0.477, "bulk_modulus_gpa": 22.965, "shear_modulus_gpa": 11.333, "electronic_dielectric_constant": 19.05, "hse06_gap_between_levels_at_gamma_ev": 0.679, "failures": [], "structure_from_the_learned_potential": {"cubic_cell_side_angstrom": 14.526, "positions_angstrom": {"Ge": [[9.735, 5.142, 1.15], [6.2, 11.808, 12.766], [12.066, 9.157, 1.646], [10.782, 11.493, 10.787], [9.391, 4.257, 6.471], [10.775, 1.684, 1.009], [4.291, 4.528, 11.858], [10.178, 6.801, 6.687], [3.623, 12.778, 9.516], [1.342, 7.543, 2.785], [1.36, 13.343, 0.84], [13.256, 5.28, 14.289], [10.246, 2.427, 3.339], [0.002, 3.15, 0.04], [2.76, 13.752, 11.69], [5.15, 14.083, 1.529], [9.262, 8.643, 2.726], [3.052, 3.87, 3.259], [11.229, 6.281, 9.063], [10.576, 6.354, 11.449], [4.48, 14.226, 7.573], [2.946, 0.737, 1.135], [5.032, 7.736, 9.353], [4.352, 6.719, 4.919], [13.634, 12.91, 3.531], [4.829, 6.736, 1.243], [13.983, 12.815, 10.06], [10.033, 3.398, 13.906], [4.172, 3.31, 13.939], [1.881, 8.444, 8.458], [11.734, 4.47, 12.533], [9.102, 9.621, 10.601], [2.265, 3.522, 0.97], [10.443, 9.289, 7.072], [11.657, 13.375, 9.356], [14.104, 8.055, 7.186], [13.178, 1.192, 0.913], [12.734, 8.951, 4.057], [3.169, 1.959, 7.024], [7.024, 0.578, 0.276]], "Sb": [[0.986, 2.845, 12.086], [6.81, 10.075, 5.348], [4.293, 0.789, 13.122], [6.653, 3.263, 0.391], [11.547, 0.084, 6.953], [14.035, 7.603, 13.116], [8.782, 11.436, 7.128], [13.469, 13.375, 14.165], [0.284, 0.055, 11.865], [2.198, 6.06, 11.502], [13.103, 3.288, 10.517], [5.094, 11.501, 0.69], [6.962, 3.121, 8.176], [14.093, 1.02, 8.103], [7.315, 14.228, 12.261], [9.253, 14.024, 1.335], [7.883, 3.334, 12.308], [1.389, 11.626, 8.623], [9.956, 13.068, 12.79], [13.131, 12.221, 6.077], [5.239, 2.417, 10.467], [4.994, 10.627, 10.477], [5.695, 0.44, 4.067], [7.924, 6.232, 11.74]], "Se": [[8.745, 4.264, 3.162], [12.008, 5.723, 1.778], [10.998, 10.398, 4.98], [7.675, 11.376, 9.497], [13.617, 0.779, 3.257], [2.036, 5.497, 4.68], [12.433, 9.45, 8.412], [5.206, 4.881, 3.004], [1.284, 12.107, 2.891], [2.862, 2.057, 9.48]], "Te": [[11.625, 3.122, 5.43], [13.215, 10.926, 11.668], [10.298, 3.772, 8.992], [7.357, 6.324, 8.924], [6.986, 0.224, 8.111], [8.995, 0.208, 4.091], [1.104, 13.674, 6.541], [11.187, 0.664, 11.206], [0.661, 3.085, 6.6], [4.983, 3.747, 6.365], [8.147, 7.128, 0.684], [8.27, 10.273, 13.146], [3.84, 8.659, 2.996], [2.609, 11.792, 13.623], [11.293, 8.287, 13.031], [0.519, 9.618, 5.135], [2.228, 6.181, 0.477], [0.109, 9.339, 0.73], [4.744, 12.665, 5.415], [13.806, 5.877, 9.516], [2.959, 5.982, 8.76], [12.467, 6.63, 5.263], [3.96, 9.17, 6.985], [11.837, 11.896, 1.929], [2.874, 1.339, 4.054], [4.897, 7.05, 12.275], [7.706, 10.919, 2.764], [2.194, 9.595, 10.902], [7.931, 7.446, 4.841]]}}, "structure_relaxed_by_dft": {"cubic_cell_side_angstrom": 14.612, "positions_angstrom": {"Ge": [[9.714, 5.045, 1.185], [6.304, 11.818, 12.809], [12.148, 9.32, 1.635], [10.896, 11.528, 10.772], [9.415, 4.246, 6.549], [10.823, 1.609, 0.986], [4.282, 4.735, 12.724], [10.102, 6.84, 6.667], [3.649, 12.812, 9.502], [1.309, 7.686, 2.943], [1.565, 13.593, 0.849], [13.171, 5.331, 14.428], [10.172, 2.287, 3.324], [14.489, 3.249, 0.118], [2.937, 13.907, 11.666], [5.514, 13.925, 1.588], [9.308, 8.495, 2.813], [2.981, 4.077, 3.277], [11.265, 6.309, 9.102], [10.566, 6.392, 11.515], [4.541, 14.361, 7.63], [3.413, 0.6, 1.333], [5.003, 7.822, 9.493], [4.334, 6.89, 5.076], [13.817, 13.012, 3.501], [4.847, 6.902, 1.31], [14.136, 12.876, 10.128], [10.04, 3.352, 13.977], [3.901, 2.581, 14.497], [1.858, 8.547, 8.492], [11.731, 4.519, 12.625], [9.16, 9.677, 10.402], [2.067, 3.874, 1.027], [10.504, 9.324, 7.102], [11.811, 13.413, 9.324], [14.145, 7.909, 7.176], [13.265, 1.209, 0.928], [12.783, 9.025, 4.064], [3.197, 2.001, 7.249], [7.187, 0.491, 0.197]], "Sb": [[0.957, 2.964, 12.301], [6.811, 10.067, 5.363], [4.755, 0.997, 12.465], [6.492, 3.077, 0.545], [11.697, 0.027, 6.915], [14.029, 7.617, 13.248], [8.822, 11.47, 7.063], [13.783, 13.519, 14.233], [0.432, 0.122, 11.91], [2.193, 6.159, 11.713], [13.163, 3.299, 10.699], [5.277, 11.384, 0.729], [7.043, 3.238, 8.236], [14.222, 0.942, 8.054], [7.512, 14.236, 12.262], [9.385, 13.948, 1.169], [7.793, 3.366, 12.509], [1.413, 11.636, 8.658], [10.197, 13.177, 12.808], [13.317, 12.293, 6.061], [4.944, 3.121, 10.568], [5.033, 10.695, 10.521], [6.023, 0.423, 4.068], [7.929, 6.321, 12.035]], "Se": [[8.631, 4.098, 3.137], [11.942, 5.71, 1.85], [11.089, 10.479, 5.032], [7.699, 11.469, 9.395], [13.763, 0.812, 3.271], [2.012, 5.684, 4.815], [12.478, 9.313, 8.464], [5.176, 5.009, 2.988], [1.375, 12.186, 2.797], [2.658, 2.326, 9.56]], "Te": [[11.546, 3.091, 5.37], [13.293, 10.972, 11.718], [10.321, 3.766, 9.018], [7.334, 6.415, 9.178], [7.048, 0.352, 8.078], [9.041, 14.561, 4.008], [1.211, 13.736, 6.518], [11.129, 0.653, 11.082], [0.79, 2.975, 6.485], [4.94, 3.76, 6.426], [8.077, 7.017, 0.822], [8.269, 10.093, 12.938], [3.798, 8.798, 3.084], [2.847, 12.051, 13.7], [11.31, 8.36, 13.107], [0.518, 9.634, 5.172], [2.251, 6.36, 0.427], [0.08, 9.464, 0.711], [4.855, 12.842, 5.438], [13.868, 5.786, 9.472], [2.914, 6.047, 8.945], [12.363, 6.677, 5.222], [4.011, 9.193, 6.979], [11.946, 12.029, 2.003], [2.987, 1.432, 3.822], [4.794, 7.36, 12.375], [7.837, 10.837, 2.74], [2.228, 9.732, 10.923], [7.846, 7.399, 4.969]]}}, "run_times": ["melt and quench on a learned NEP in LAMMPS, and an anneal on PET-MAD-S 1.6, 6 runs (97 to 103 atoms): 966 to 1,457 s each on 4 vCPUs (AMD EPYC).", "r²SCAN+rVV10 relaxation in VASP, 6 runs (97 to 103 atoms): 624 to 1,998 s each on 16 vCPUs (AMD EPYC).", "r²SCAN response to a field in VASP, 3 runs (97 to 103 atoms): 1,772 to 3,553 s each on 16 vCPUs (AMD EPYC, Intel Xeon).", "r²SCAN+rVV10 force constants in VASP, 3 runs (97 to 103 atoms): 546 to 667 s each on 16 vCPUs (AMD EPYC).", "r²SCAN+rVV10 elastic constants in VASP, 6 runs (97 to 103 atoms): 851 to 1,998 s each on 16 vCPUs (AMD EPYC, Intel Xeon).", "HSE06 levels in VASP, 4 runs (97 to 103 atoms): 135 to 308 s each on 16 vCPUs (AMD EPYC, Intel Xeon).", "r²SCAN optical spectrum in VASP, 4 runs (97 to 103 atoms): 403 to 2,304 s each on 16 vCPUs (AMD EPYC).", "r²SCAN response to a field in VASP, with no result: 71 s on 16 vCPUs (Intel Xeon)."]}